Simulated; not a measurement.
{"formula": "Ca2YbSbO6", "space_group": "Pc", "property": "orbital make-up of the electronic states", "method": {"name": "r²SCAN, with Löwdin's projections of the states", "program": "our DFT code", "known_error": "In our tests on 61 crystals, our DFT code and VASP agreed within 0.05 eV on a centre and 1 point on a share nine times in ten, but another choice of orbitals often changes a share by 10 to 60% of itself, and typically moves a centre by 0.1 eV, or by 0.3 for an early metal's d and 0.7 for a metal's p."}, "notes": ["Our DFT code projects the states on free atoms' orbitals, made orthogonal by Löwdin's method, and our own script averages over energy, so counts and shares are approximate.", "A shell's centre is the mean energy of the middle 80% of its filled states, over all its element's atoms, and its marks are the means around their 10% and 90% points. Its count includes its share of the bonds, so a formally empty shell has one too.", "What a shell has below the lowest energy that is counted, as in the 2s bands of N, O and F, is left out, so its count can be short.", "Energies are from the valence-band top, and states are counted down to −12 eV, or −17 for Sb 5s. A shell may have gaps between its marks, so its centre is a mean and needn't be a level. Weight in a distant band can pull a mark far out, and the centre too.", "The shares of the highest filled and the lowest empty state are means over any states that are degenerate with them. Those within 0.3 eV can differ, since a flatter band nearby can outweigh that state.", "The rest of the states lies in shells that aren't named, such as most elements' outer s, or in no orbital, as between the atoms. Most metals' empty p shells aren't projected on, so their neighbours' counts and shares take in part of that weight.", "The empty d shell of Ca is projected on for the shares, and not for the counts.", "The d shells of Ca and Yb are wide enough to take in part of the neighbours' states, so their weight in the filled states can be too high.", "These states are calculated without spin–orbit coupling, which would split Sb 5p and Yb 4f.", "The remaining notes are on the crystal's structure and ground state.", "r²SCAN binds trivalent Yb too weakly, by about 0.6 eV for each Yb atom beyond its usual error, and divalent YbCl₂ by 0.4, in our tests against measurement. It also puts Yb's filled 4f levels too high, which narrows the gap of a compound of divalent Yb or closes it.", "Beside the open 4f shell of trivalent Ce, Eu or Yb, the gap in r²SCAN usually opens at the 4f levels, and was 4 to 8 times too narrow in our tests on five oxides.", "With spin–orbit coupling a gap in r²SCAN is usually too narrow, so it needn't be nearer the real one than the gap without.", "r²SCAN can choose the wrong magnetic order, or give one to a crystal that really has none."], "caution": "The crystal's structure or ground state is in some doubt; see the notes after the results.", "values": {"filled_shells": {"Yb 5d": {"electrons_per_atom": 1.1, "centre_eV": -2.55, "lower_mark_eV": -4.5, "upper_mark_eV": -1.1}, "Yb 4f": {"electrons_per_atom": 13.0, "centre_eV": -1.27, "lower_mark_eV": -2.3, "upper_mark_eV": -0.2}, "Sb 5s": {"electrons_per_atom": 0.7, "centre_eV": -7.32, "lower_mark_eV": -7.4, "upper_mark_eV": -6.9}, "Sb 5p": {"electrons_per_atom": 1.1, "centre_eV": -4.2, "lower_mark_eV": -4.5, "upper_mark_eV": -3.4}, "O 2p": {"electrons_per_atom": 5.1, "centre_eV": -1.91, "lower_mark_eV": -4.3, "upper_mark_eV": -0.6}}, "shares_within_0.3_eV_of_the_valence_band_top_percent": {"Yb 4f": 69, "O 2p": 29, "Ca 3d": 1, "the rest": 1}, "shares_within_0.3_eV_of_the_conduction_band_bottom_percent": {"Yb 4f": 91, "O 2p": 8, "the rest": 1}, "shares_of_the_highest_filled_state_percent": {"O 2p": 53, "Yb 4f": 44, "the rest": 1}, "shares_of_the_lowest_empty_state_percent": {"Yb 4f": 92, "O 2p": 6, "the rest": 1}, "other_spins_edge_below_the_valence_band_top_eV": 0.22, "other_spins_edge_above_the_conduction_band_bottom_eV": 3.32, "top_and_bottom_have_opposite_spins": false}, "structure": {"cell": {"a": 5.533, "b": 5.817, "c": 9.692, "beta": 123.83}, "sites": [["Ca", "2a", 0, 0.2017, 0], ["Ca", "2a", 0.2292, 0.2515, 0.7437], ["Yb", "2a", 0.4483, 0.3055, 0.4763], ["Sb", "2a", 0.7349, 0.2394, 0.2501], ["O", "2a", 0.009, 0.4923, 0.8401], ["O", "2a", 0.0891, 0.0659, 0.3107], ["O", "2a", 0.395, 0.4089, 0.2132], ["O", "2a", 0.5092, 0.0571, 0.6705], ["O", "2a", 0.6231, 0.3289, 0.024], ["O", "2a", 0.822, 0.1733, 0.4776]], "relaxed_in": "r²SCAN", "starting_structure": "a guess, made by putting other elements into another crystal's structure, and relaxing or resizing it with learned potentials"}, "ground_state": {"method": "r²SCAN", "program": "our DFT code", "energy_above_hull_meV_per_atom": 0, "magnetic_order": "ferromagnetic", "kind_of_order_is_decided_in_this_method": false}, "notes_on_the_results": {"notes": ["The remaining notes are on the crystal's structure and ground state.", "The magnetic order is undecided, since the lowest states are too close to rank with confidence."]}, "run_times": {"this_property": ["Our DFT code, r²SCAN single point with density of states, 2 runs (20 atoms, 120 k-points, 700-point k-mesh for the density of states, spin-polarised): 4.9 to 5.0 min each on 16 vCPUs (AMD EPYC).", "Of these, the runs added for the analysis of the shells (methods run: r²SCAN) used 78 vCPU-minutes.", "Of these, the runs added for the analysis of the band edges (methods run: r²SCAN) used 81 vCPU-minutes.", "A calculation may also rest on runs that weren't added for it."]}}